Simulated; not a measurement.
{"series": "A molecule breaks one of a surface atom's bonds (the etchant: HCl; the proton's relay: none; the surface: β-Si₃N₄(0001) with 6.0 OH and 6.0 NH per nm²; the site: 1; the atom's end groups: F; the atom's bonds to the solid: 3; the kind of bond: one to the solid)", "what_changes": "the bond", "about": "These values are gathered from the members' own records, and the series may have further members that aren't given here. A pair of members is compared in the methods that have both. The methods disagree on it if two put it in opposite orders, each by more than any stated margin, and it's otherwise too close to tell if one is within that margin. Signs are counted likewise. A percentage is null where the mean size is within the margin. Agreement between methods doesn't show that they're right.", "quantities": [{"quantity": "the barrier from the lowest earlier minimum on the surface to the saddle, in eV", "methods_and_checks": ["Plane-wave PAW DFT on slabs in VASP 6.6.1, with no zero-point terms. A learned potential proposed the structures, r²SCAN+rVV10 converged them, and any other method is a single point on those. Where 17 saddles from the same search were set against experiments, mostly for small molecules on silicon and metals, r²SCAN+rVV10's energy from the gas was off by 0.38 eV on average (70% of their mean size), and too low in 16. Against seven measured activation energies of eliminations from silanes, halodisilanes and germanes in the gas, r²SCAN+rVV10 with zero-point terms was off by 0.18 eV on average (8%), and missed our mark on the changes between like reactions (0.28 eV off, or about 100% of their mean size). On those molecules ωB97M-V (7%) and CCSD(T) (5%) met our marks. The highest step of one atom's removal didn't predict the measured activation energies of eight whole etches of Si and SiO₂, and missed our mark. Three of those, all by halogens or their atoms, had a stage for which no path to a stable product was found, and the other five were off by 0.8 eV on average (about 80%). These checks, and any counts of repeated searches, are from calculations in our DFT code, another code. The quickest 26 of 28 steps that were searched afresh in both codes had the same sort of outcome, though in one a search found only a part of the path. Their r²SCAN+rVV10 barriers and other energies differed by a mean 0.018 eV (under 2%), and by at most 0.05 eV but for two reaction energies (0.13 and 0.28 eV), whose searches probably found different products. The other 2 weren't compared. RPBE has no dispersion term, so can put a state that dispersion binds, as it does a large adsorbed molecule, far too high. The methods' agreement is therefore also counted without it. A value “on a cluster” is a hybrid's on the slab, corrected to the named method on a cluster that is cut from it, and so isn't independent of that hybrid's."], "members": [{"member": "to *N (a back bond)", "note": "Its own record lists a doubt. It counts from an adsorbed form off the path, in which the gas lies 5.2 Å from the nearest of the surface's reacting atoms, and 0.20 eV of it in r²SCAN+rVV10 is only the rise from there to the path's start.", "r²SCAN+rVV10": 1.61, "CCSD(T) on a cluster": 1.79, "HSE06-D3(BJ)": 1.64, "rev-vdW-DF2": 1.61, "RPBE": 2.0, "ωB97M-V on a cluster": 1.62}, {"member": "to *NH (a back bond)", "note": "Its own record lists a doubt. The bond may stay as a dative one, so this is an addition across it.", "r²SCAN+rVV10": 1.17, "CCSD(T) on a cluster": 1.36, "HSE06-D3(BJ)": 1.2, "rev-vdW-DF2": 1.13, "RPBE": 1.5, "ωB97M-V on a cluster": 1.26}], "agreement": {"margin": 0.03, "all methods but CCSD(T) on a cluster and RPBE and ωB97M-V on a cluster": {"on_each_member's_sign": {"agree": 2, "disagree": 0}, "on_each_pair's_order": {"agree": 1, "disagree": 0}}, "all methods": {"on_each_member's_sign": {"agree": 2, "disagree": 0}, "on_each_pair's_order": {"agree": 1, "disagree": 0}}, "HSE06-D3(BJ) against r²SCAN+rVV10": {"on_each_member's_sign": {"agree": 2, "disagree": 0}, "on_each_pair's_order": {"agree": 1, "disagree": 0}, "mean_difference": 0.03, "mean_absolute_difference_as_percent_of_the_mean_size": 2.2, "mean_absolute_difference_in_changes_between_members_as_percent_of_their_mean_size": 0.0}, "rev-vdW-DF2 against r²SCAN+rVV10": {"on_each_member's_sign": {"agree": 2, "disagree": 0}, "on_each_pair's_order": {"agree": 1, "disagree": 0}, "mean_difference": -0.02, "mean_absolute_difference_as_percent_of_the_mean_size": 1.4, "mean_absolute_difference_in_changes_between_members_as_percent_of_their_mean_size": 9.1}, "CCSD(T) on a cluster against r²SCAN+rVV10": {"on_each_member's_sign": {"agree": 2, "disagree": 0}, "on_each_pair's_order": {"agree": 1, "disagree": 0}, "mean_difference": 0.185, "mean_absolute_difference_as_percent_of_the_mean_size": 13.3, "mean_absolute_difference_in_changes_between_members_as_percent_of_their_mean_size": 2.3}, "RPBE against r²SCAN+rVV10": {"on_each_member's_sign": {"agree": 2, "disagree": 0}, "on_each_pair's_order": {"agree": 1, "disagree": 0}, "mean_difference": 0.36, "mean_absolute_difference_as_percent_of_the_mean_size": 25.9, "mean_absolute_difference_in_changes_between_members_as_percent_of_their_mean_size": 13.6}, "ωB97M-V on a cluster against r²SCAN+rVV10": {"on_each_member's_sign": {"agree": 2, "disagree": 0}, "on_each_pair's_order": {"agree": 1, "disagree": 0}, "mean_difference": 0.05, "mean_absolute_difference_as_percent_of_the_mean_size": 3.6, "mean_absolute_difference_in_changes_between_members_as_percent_of_their_mean_size": 18.2}}}, {"quantity": "the largest rise on the whole way from the reactants to the products, any desorption included, in eV", "methods_and_checks": ["Plane-wave PAW DFT on slabs in VASP 6.6.1, with no zero-point terms. A learned potential proposed the structures, r²SCAN+rVV10 converged them, and any other method is a single point on those. Where 17 saddles from the same search were set against experiments, mostly for small molecules on silicon and metals, r²SCAN+rVV10's energy from the gas was off by 0.38 eV on average (70% of their mean size), and too low in 16. Against seven measured activation energies of eliminations from silanes, halodisilanes and germanes in the gas, r²SCAN+rVV10 with zero-point terms was off by 0.18 eV on average (8%), and missed our mark on the changes between like reactions (0.28 eV off, or about 100% of their mean size). On those molecules ωB97M-V (7%) and CCSD(T) (5%) met our marks. The highest step of one atom's removal didn't predict the measured activation energies of eight whole etches of Si and SiO₂, and missed our mark. Three of those, all by halogens or their atoms, had a stage for which no path to a stable product was found, and the other five were off by 0.8 eV on average (about 80%). These checks, and any counts of repeated searches, are from calculations in our DFT code, another code. The quickest 26 of 28 steps that were searched afresh in both codes had the same sort of outcome, though in one a search found only a part of the path. Their r²SCAN+rVV10 barriers and other energies differed by a mean 0.018 eV (under 2%), and by at most 0.05 eV but for two reaction energies (0.13 and 0.28 eV), whose searches probably found different products. The other 2 weren't compared. RPBE has no dispersion term, so can put a state that dispersion binds, as it does a large adsorbed molecule, far too high. The methods' agreement is therefore also counted without it. A value “on a cluster” is a hybrid's on the slab, corrected to the named method on a cluster that is cut from it, and so isn't independent of that hybrid's."], "members": [{"member": "to *N (a back bond)", "note": "Its own record lists a doubt. It counts from an adsorbed form off the path, in which the gas lies 5.2 Å from the nearest of the surface's reacting atoms, and 0.20 eV of it in r²SCAN+rVV10 is only the rise from there to the path's start.", "r²SCAN+rVV10": 1.61, "CCSD(T) on a cluster": 1.79, "HSE06-D3(BJ)": 1.64, "rev-vdW-DF2": 1.61, "RPBE": 2.0, "ωB97M-V on a cluster": 1.62}, {"member": "to *NH (a back bond)", "note": "Its own record lists a doubt. The bond may stay as a dative one, so this is an addition across it.", "r²SCAN+rVV10": 1.17, "CCSD(T) on a cluster": 1.36, "HSE06-D3(BJ)": 1.2, "rev-vdW-DF2": 1.13, "RPBE": 1.5, "ωB97M-V on a cluster": 1.26}], "agreement": {"margin": 0.03, "all methods but CCSD(T) on a cluster and RPBE and ωB97M-V on a cluster": {"on_each_member's_sign": {"agree": 2, "disagree": 0}, "on_each_pair's_order": {"agree": 1, "disagree": 0}}, "all methods": {"on_each_member's_sign": {"agree": 2, "disagree": 0}, "on_each_pair's_order": {"agree": 1, "disagree": 0}}, "HSE06-D3(BJ) against r²SCAN+rVV10": {"on_each_member's_sign": {"agree": 2, "disagree": 0}, "on_each_pair's_order": {"agree": 1, "disagree": 0}, "mean_difference": 0.03, "mean_absolute_difference_as_percent_of_the_mean_size": 2.2, "mean_absolute_difference_in_changes_between_members_as_percent_of_their_mean_size": 0.0}, "rev-vdW-DF2 against r²SCAN+rVV10": {"on_each_member's_sign": {"agree": 2, "disagree": 0}, "on_each_pair's_order": {"agree": 1, "disagree": 0}, "mean_difference": -0.02, "mean_absolute_difference_as_percent_of_the_mean_size": 1.4, "mean_absolute_difference_in_changes_between_members_as_percent_of_their_mean_size": 9.1}, "CCSD(T) on a cluster against r²SCAN+rVV10": {"on_each_member's_sign": {"agree": 2, "disagree": 0}, "on_each_pair's_order": {"agree": 1, "disagree": 0}, "mean_difference": 0.185, "mean_absolute_difference_as_percent_of_the_mean_size": 13.3, "mean_absolute_difference_in_changes_between_members_as_percent_of_their_mean_size": 2.3}, "RPBE against r²SCAN+rVV10": {"on_each_member's_sign": {"agree": 2, "disagree": 0}, "on_each_pair's_order": {"agree": 1, "disagree": 0}, "mean_difference": 0.36, "mean_absolute_difference_as_percent_of_the_mean_size": 25.9, "mean_absolute_difference_in_changes_between_members_as_percent_of_their_mean_size": 13.6}, "ωB97M-V on a cluster against r²SCAN+rVV10": {"on_each_member's_sign": {"agree": 2, "disagree": 0}, "on_each_pair's_order": {"agree": 1, "disagree": 0}, "mean_difference": 0.05, "mean_absolute_difference_as_percent_of_the_mean_size": 3.6, "mean_absolute_difference_in_changes_between_members_as_percent_of_their_mean_size": 18.2}}}, {"quantity": "the saddle's energy from the gas, in eV", "methods_and_checks": ["Plane-wave PAW DFT on slabs in VASP 6.6.1, with no zero-point terms. A learned potential proposed the structures, r²SCAN+rVV10 converged them, and any other method is a single point on those. Where 17 saddles from the same search were set against experiments, mostly for small molecules on silicon and metals, r²SCAN+rVV10's energy from the gas was off by 0.38 eV on average (70% of their mean size), and too low in 16. Against seven measured activation energies of eliminations from silanes, halodisilanes and germanes in the gas, r²SCAN+rVV10 with zero-point terms was off by 0.18 eV on average (8%), and missed our mark on the changes between like reactions (0.28 eV off, or about 100% of their mean size). On those molecules ωB97M-V (7%) and CCSD(T) (5%) met our marks. The highest step of one atom's removal didn't predict the measured activation energies of eight whole etches of Si and SiO₂, and missed our mark. Three of those, all by halogens or their atoms, had a stage for which no path to a stable product was found, and the other five were off by 0.8 eV on average (about 80%). These checks, and any counts of repeated searches, are from calculations in our DFT code, another code. The quickest 26 of 28 steps that were searched afresh in both codes had the same sort of outcome, though in one a search found only a part of the path. Their r²SCAN+rVV10 barriers and other energies differed by a mean 0.018 eV (under 2%), and by at most 0.05 eV but for two reaction energies (0.13 and 0.28 eV), whose searches probably found different products. The other 2 weren't compared. RPBE has no dispersion term, so can put a state that dispersion binds, as it does a large adsorbed molecule, far too high. The methods' agreement is therefore also counted without it. A value “on a cluster” is a hybrid's on the slab, corrected to the named method on a cluster that is cut from it, and so isn't independent of that hybrid's."], "members": [{"member": "to *N (a back bond)", "note": "Its own record lists a doubt.", "r²SCAN+rVV10": 1.23, "CCSD(T) on a cluster": 1.44, "HSE06-D3(BJ)": 1.28, "rev-vdW-DF2": 1.27, "RPBE": 1.96, "ωB97M-V on a cluster": 1.27}, {"member": "to *NH (a back bond)", "note": "Its own record lists a doubt. The bond may stay as a dative one, so this is an addition across it.", "r²SCAN+rVV10": 0.79, "CCSD(T) on a cluster": 1.0, "HSE06-D3(BJ)": 0.84, "rev-vdW-DF2": 0.79, "RPBE": 1.46, "ωB97M-V on a cluster": 0.9}], "agreement": {"margin": 0.03, "all methods but CCSD(T) on a cluster and RPBE and ωB97M-V on a cluster": {"on_each_member's_sign": {"agree": 2, "disagree": 0}, "on_each_pair's_order": {"agree": 1, "disagree": 0}}, "all methods": {"on_each_member's_sign": {"agree": 2, "disagree": 0}, "on_each_pair's_order": {"agree": 1, "disagree": 0}}, "HSE06-D3(BJ) against r²SCAN+rVV10": {"on_each_member's_sign": {"agree": 2, "disagree": 0}, "on_each_pair's_order": {"agree": 1, "disagree": 0}, "mean_difference": 0.05, "mean_absolute_difference_as_percent_of_the_mean_size": 5.0, "mean_absolute_difference_in_changes_between_members_as_percent_of_their_mean_size": 0.0}, "rev-vdW-DF2 against r²SCAN+rVV10": {"on_each_member's_sign": {"agree": 2, "disagree": 0}, "on_each_pair's_order": {"agree": 1, "disagree": 0}, "mean_difference": 0.02, "mean_absolute_difference_as_percent_of_the_mean_size": 2.0, "mean_absolute_difference_in_changes_between_members_as_percent_of_their_mean_size": 9.1}, "CCSD(T) on a cluster against r²SCAN+rVV10": {"on_each_member's_sign": {"agree": 2, "disagree": 0}, "on_each_pair's_order": {"agree": 1, "disagree": 0}, "mean_difference": 0.21, "mean_absolute_difference_as_percent_of_the_mean_size": 20.8, "mean_absolute_difference_in_changes_between_members_as_percent_of_their_mean_size": 0.0}, "RPBE against r²SCAN+rVV10": {"on_each_member's_sign": {"agree": 2, "disagree": 0}, "on_each_pair's_order": {"agree": 1, "disagree": 0}, "mean_difference": 0.7, "mean_absolute_difference_as_percent_of_the_mean_size": 69.3, "mean_absolute_difference_in_changes_between_members_as_percent_of_their_mean_size": 13.6}, "ωB97M-V on a cluster against r²SCAN+rVV10": {"on_each_member's_sign": {"agree": 2, "disagree": 0}, "on_each_pair's_order": {"agree": 1, "disagree": 0}, "mean_difference": 0.075, "mean_absolute_difference_as_percent_of_the_mean_size": 7.4, "mean_absolute_difference_in_changes_between_members_as_percent_of_their_mean_size": 15.9}}}, {"quantity": "the adsorption energy, in eV", "methods_and_checks": ["Plane-wave PAW DFT on slabs in VASP 6.6.1, with no zero-point terms. A learned potential proposed the structures, r²SCAN+rVV10 converged them, and any other method is a single point on those. Where 17 saddles from the same search were set against experiments, mostly for small molecules on silicon and metals, r²SCAN+rVV10's energy from the gas was off by 0.38 eV on average (70% of their mean size), and too low in 16. Against seven measured activation energies of eliminations from silanes, halodisilanes and germanes in the gas, r²SCAN+rVV10 with zero-point terms was off by 0.18 eV on average (8%), and missed our mark on the changes between like reactions (0.28 eV off, or about 100% of their mean size). On those molecules ωB97M-V (7%) and CCSD(T) (5%) met our marks. The highest step of one atom's removal didn't predict the measured activation energies of eight whole etches of Si and SiO₂, and missed our mark. Three of those, all by halogens or their atoms, had a stage for which no path to a stable product was found, and the other five were off by 0.8 eV on average (about 80%). These checks, and any counts of repeated searches, are from calculations in our DFT code, another code. The quickest 26 of 28 steps that were searched afresh in both codes had the same sort of outcome, though in one a search found only a part of the path. Their r²SCAN+rVV10 barriers and other energies differed by a mean 0.018 eV (under 2%), and by at most 0.05 eV but for two reaction energies (0.13 and 0.28 eV), whose searches probably found different products. The other 2 weren't compared. RPBE has no dispersion term, so can put a state that dispersion binds, as it does a large adsorbed molecule, far too high. The methods' agreement is therefore also counted without it. A value “on a cluster” is a hybrid's on the slab, corrected to the named method on a cluster that is cut from it, and so isn't independent of that hybrid's."], "members": [{"member": "to *N (a back bond)", "note": "Its own record lists a doubt.", "r²SCAN+rVV10": -0.38, "CCSD(T) on a cluster": -0.35, "HSE06-D3(BJ)": -0.36, "rev-vdW-DF2": -0.34, "RPBE": -0.03, "ωB97M-V on a cluster": -0.35}, {"member": "to *NH (a back bond)", "note": "Its own record lists a doubt. The bond may stay as a dative one, so this is an addition across it.", "r²SCAN+rVV10": -0.38, "CCSD(T) on a cluster": -0.35, "HSE06-D3(BJ)": -0.36, "rev-vdW-DF2": -0.34, "RPBE": -0.04, "ωB97M-V on a cluster": -0.36}], "agreement": {"margin": 0.03, "all methods but CCSD(T) on a cluster and RPBE and ωB97M-V on a cluster": {"on_each_member's_sign": {"agree": 2, "disagree": 0}, "on_each_pair's_order": {"agree": 0, "disagree": 0, "too_close_to_tell": 1}}, "all methods": {"on_each_member's_sign": {"agree": 1, "disagree": 0, "too_close_to_tell": 1}, "on_each_pair's_order": {"agree": 0, "disagree": 0, "too_close_to_tell": 1}}, "HSE06-D3(BJ) against r²SCAN+rVV10": {"on_each_member's_sign": {"agree": 2, "disagree": 0}, "on_each_pair's_order": {"agree": 0, "disagree": 0, "too_close_to_tell": 1}, "mean_difference": 0.02, "mean_absolute_difference_as_percent_of_the_mean_size": 5.3, "mean_absolute_difference_in_changes_between_members_as_percent_of_their_mean_size": null}, "rev-vdW-DF2 against r²SCAN+rVV10": {"on_each_member's_sign": {"agree": 2, "disagree": 0}, "on_each_pair's_order": {"agree": 0, "disagree": 0, "too_close_to_tell": 1}, "mean_difference": 0.04, "mean_absolute_difference_as_percent_of_the_mean_size": 10.5, "mean_absolute_difference_in_changes_between_members_as_percent_of_their_mean_size": null}, "CCSD(T) on a cluster against r²SCAN+rVV10": {"on_each_member's_sign": {"agree": 2, "disagree": 0}, "on_each_pair's_order": {"agree": 0, "disagree": 0, "too_close_to_tell": 1}, "mean_difference": 0.03, "mean_absolute_difference_as_percent_of_the_mean_size": 7.9, "mean_absolute_difference_in_changes_between_members_as_percent_of_their_mean_size": null}, "RPBE against r²SCAN+rVV10": {"on_each_member's_sign": {"agree": 1, "disagree": 0, "too_close_to_tell": 1}, "on_each_pair's_order": {"agree": 0, "disagree": 0, "too_close_to_tell": 1}, "mean_difference": 0.345, "mean_absolute_difference_as_percent_of_the_mean_size": 90.8, "mean_absolute_difference_in_changes_between_members_as_percent_of_their_mean_size": null}, "ωB97M-V on a cluster against r²SCAN+rVV10": {"on_each_member's_sign": {"agree": 2, "disagree": 0}, "on_each_pair's_order": {"agree": 0, "disagree": 0, "too_close_to_tell": 1}, "mean_difference": 0.025, "mean_absolute_difference_as_percent_of_the_mean_size": 6.6, "mean_absolute_difference_in_changes_between_members_as_percent_of_their_mean_size": null}}}, {"quantity": "the reaction energy, in eV", "methods_and_checks": ["Plane-wave PAW DFT on slabs in VASP 6.6.1, with no zero-point terms. A learned potential proposed the structures, r²SCAN+rVV10 converged them, and any other method is a single point on those. Where 17 saddles from the same search were set against experiments, mostly for small molecules on silicon and metals, r²SCAN+rVV10's energy from the gas was off by 0.38 eV on average (70% of their mean size), and too low in 16. Against seven measured activation energies of eliminations from silanes, halodisilanes and germanes in the gas, r²SCAN+rVV10 with zero-point terms was off by 0.18 eV on average (8%), and missed our mark on the changes between like reactions (0.28 eV off, or about 100% of their mean size). On those molecules ωB97M-V (7%) and CCSD(T) (5%) met our marks. The highest step of one atom's removal didn't predict the measured activation energies of eight whole etches of Si and SiO₂, and missed our mark. Three of those, all by halogens or their atoms, had a stage for which no path to a stable product was found, and the other five were off by 0.8 eV on average (about 80%). These checks, and any counts of repeated searches, are from calculations in our DFT code, another code. The quickest 26 of 28 steps that were searched afresh in both codes had the same sort of outcome, though in one a search found only a part of the path. Their r²SCAN+rVV10 barriers and other energies differed by a mean 0.018 eV (under 2%), and by at most 0.05 eV but for two reaction energies (0.13 and 0.28 eV), whose searches probably found different products. The other 2 weren't compared. RPBE has no dispersion term, so can put a state that dispersion binds, as it does a large adsorbed molecule, far too high. The methods' agreement is therefore also counted without it. A value “on a cluster” is a hybrid's on the slab, corrected to the named method on a cluster that is cut from it, and so isn't independent of that hybrid's."], "members": [{"member": "to *N (a back bond)", "note": "Its own record lists a doubt. It's to the lowest product found, which is at another bond or site than the path. The path's own is +1.10 eV in r²SCAN+rVV10. ", "r²SCAN+rVV10": 0.32, "HSE06-D3(BJ)": 0.37, "rev-vdW-DF2": 0.38, "RPBE": 0.72}, {"member": "to *NH (a back bond)", "note": "Its own record lists a doubt. The bond may stay as a dative one, so this is an addition across it.", "r²SCAN+rVV10": 0.78, "CCSD(T) on a cluster": 0.98, "HSE06-D3(BJ)": 0.83, "rev-vdW-DF2": 0.79, "RPBE": 1.45, "ωB97M-V on a cluster": 0.89}], "agreement": {"margin": 0.03, "all methods but RPBE and CCSD(T) on a cluster and ωB97M-V on a cluster": {"on_each_member's_sign": {"agree": 2, "disagree": 0}, "on_each_pair's_order": {"agree": 1, "disagree": 0}}, "all methods": {"on_each_member's_sign": {"agree": 2, "disagree": 0}, "on_each_pair's_order": {"agree": 1, "disagree": 0}}, "HSE06-D3(BJ) against r²SCAN+rVV10": {"on_each_member's_sign": {"agree": 2, "disagree": 0}, "on_each_pair's_order": {"agree": 1, "disagree": 0}, "mean_difference": 0.05, "mean_absolute_difference_as_percent_of_the_mean_size": 9.1, "mean_absolute_difference_in_changes_between_members_as_percent_of_their_mean_size": 0.0}, "rev-vdW-DF2 against r²SCAN+rVV10": {"on_each_member's_sign": {"agree": 2, "disagree": 0}, "on_each_pair's_order": {"agree": 1, "disagree": 0}, "mean_difference": 0.035, "mean_absolute_difference_as_percent_of_the_mean_size": 6.4, "mean_absolute_difference_in_changes_between_members_as_percent_of_their_mean_size": 10.9}, "RPBE against r²SCAN+rVV10": {"on_each_member's_sign": {"agree": 2, "disagree": 0}, "on_each_pair's_order": {"agree": 1, "disagree": 0}, "mean_difference": 0.535, "mean_absolute_difference_as_percent_of_the_mean_size": 97.3, "mean_absolute_difference_in_changes_between_members_as_percent_of_their_mean_size": 58.7}}}]}